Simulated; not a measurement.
{"formula": "Ba4OI6", "space_group": "P6_3mc", "property": "large polarons", "method": {"name": "r²SCAN+rVV10, by Fröhlich's model and Feynman's solution of it, from the band masses, the Born charges and the vibrations at Γ, with the response to a field in r²SCAN", "program": "dft", "known_error": "In our tests on six simple semiconductors and halides, the electrons' coupling lay within 20% of the value that follows from measurements in five (listed by Devreese, arXiv:cond-mat/0004497) and was half of it in CuCl (whose measured phonon we took from memory), and holes, edges of d or f bands and compounds of Pb, Bi or Po weren't tested."}, "notes": ["Spin–orbit coupling is left out. Where an edge is made of the levels of I, other than s levels, it can change that carrier's mass severalfold, and the other values change with the mass.", "Masses are in electron masses, at the polar phonons' energy from each band edge, and α is the Fröhlich coupling. The model leaves out short-range forces, which can trap a carrier whatever its α.", "Here k is in the reciprocal vectors of the cell that is given.", "The remaining notes are on the crystal's structure and ground state.", "The gap of a halide in r²SCAN+rVV10 is typically 25 to 35% too narrow, by our tests.", "With spin–orbit coupling a gap in r²SCAN+rVV10 is usually too narrow, so it needn't be nearer the real one than the gap without."], "caution": "The crystal's structure or ground state is in some doubt; see the notes after the results.", "values": {"electron_frohlich_coupling": 4.13, "electron_polaron_binding_meV": 85, "electron_polaron_mass_m_e": 4.5, "hole_frohlich_coupling": 7.63, "hole_polaron_binding_meV": null, "hole_polaron_mass_m_e": null, "mean_longitudinal_polar_phonon_meV": 19}, "structure": {"cell": {"a": 10.879, "c": 8.428}, "sites": [["Ba", "2b", "1/3", "2/3", 0], ["Ba", "6c", 0.2041, 0.7959, 0.393], ["O", "2b", "1/3", "2/3", 0.2989], ["I", "6c", 0.1363, 0.8637, 0.0083], ["I", "6c", 0.4679, 0.5321, 0.6966]], "relaxed_in": "r²SCAN+rVV10", "starting_structure": "a measured one from the Crystallography Open Database"}, "ground_state": {"method": "r²SCAN+rVV10", "program": "dft", "energy_above_hull_meV_per_atom": 0, "magnetic_order": "none"}, "notes_on_the_results": {"notes": ["ε∞ is 3.85 and ε₀ is 8.37, and 1/ε∞ − 1/ε₀, as a mean over directions, is 0.140. The longitudinal polar modes that screen most lie between 11 and 39 meV. One mean stands for them only roughly.", "Electrons, at a point near k = (0.5, 0, 0.13): the conductivity mass is 1.7, and α uses ⟨√m⟩² = 1.2. Summed over the polar modes, α is 4.13, and with a mean phonon of 19 meV the length √(ħ/2mω) is 13.0 Å. The polaron is bound by 85.4 meV, and its mass is 4.5.", "Holes, at Γ: the conductivity mass is 7.0, and α uses ⟨√m⟩² = 3.9, over 2 bands. Summed over the polar modes, α is 7.63, and with a mean phonon of 19 meV the length √(ħ/2mω) is 7.1 Å. The polaron is bound by 177 meV, and its mass is 200. With the band's anisotropy, the coupling adds to the polaron's mass, to first order, as α = 8.45 would in a round band. The bands' mixing, which is left out, would make the polaron heavier. By direction and band, the masses run from about 0.39 to 31 or more, so one mass stands for them only roughly. The polaron's binding and mass count as no value, since so strongly coupled a carrier may well trap itself and hop, which a large polaron's model doesn't describe. At a point near k = (0.5, 0, 0.13) the valence bands are within 0.04 eV of this edge, which a parabola with that conductivity mass wouldn't be, so the holes' values are rough.", "Each band within 0.12 eV of an edge is calculated out to 0.4 Å⁻¹ from it, and interpolated smoothly between the calculated directions. The conductivity mass is from the carriers' mean squared speed in those bands, by Boltzmann's weights. Their kT is set to two fifths of the phonons' energy, so that a parabolic band's current would be carried at that energy.", "For the coupling and the range of masses, a band is taken as a parabola in each direction, which understates α and the polaron's mass where it flattens further out. Where it doesn't reach the phonons' energy, the parabola is fitted where it comes nearest to that, and is rough. In the coupling, a split-off band counts by its Boltzmann factor at 300 K, or is left out if it's over 0.04 eV away and flat in some direction. A polaron's mass is the conductivity mass times the factor that Feynman's whole solution gives for the ellipsoid that best fits its band.", "The remaining notes are on the crystal's structure and ground state.", "The ground state's band edges weren't searched for again with spin–orbit coupling, so its gap with that may be too wide."]}, "run_times": {"this_property": ["r²SCAN+rVV10 finite-difference Γ-point phonons with their ground state (22 atoms, 3×3×3 k-mesh): 4.2 min on 16 vCPUs (AMD EPYC).", "r²SCAN DFPT permittivity and Born charges with their ground state (22 atoms, 3×3×3 k-mesh, further k-points of its own for the field's response): 55 s on 16 vCPUs (AMD EPYC).", "r²SCAN+rVV10 single point with band energies, 2 runs (22 atoms, 3×3×3 k-mesh): 59 s (bands at 42 k-points) and 2.1 min (bands at 106 k-points) on 16 vCPUs (AMD EPYC).", "r²SCAN+rVV10 single point with band energies (22 atoms, 3×3×3 k-mesh, bands at 1 k-point): 27 s on 4 vCPUs (AMD EPYC).", "Together these used 2.2 vCPU-hours."]}}